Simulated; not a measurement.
{"series": "AlN with 4 Ga on cation sites and 4 X on cation sites, in a cell of 48 formula units, stress-free", "what_changes": "the element X", "about": "These values are gathered from the members' own records, and the series may have further members that aren't given here. A pair of members is compared in the methods that have both. The methods disagree on it if two put it in opposite orders, each by more than any stated margin, and it's otherwise too close to tell if one is within that margin. Signs are counted likewise. A percentage is null where the mean size is within the margin. Agreement between methods doesn't show that they're right.", "quantities": [{"quantity": "the rock salt phase's energy over the wurtzite phase's, in meV per formula unit", "methods_and_checks": ["DFT, from structures that the learned potential PET-MAD proposed. Each semilocal functional has its own relaxations, and any other method is a single point on those of r²SCAN+rVV10. Rock salt's cations are always quasi-random. The nearest checks against measurements follow, for r²SCAN+rVV10. The dopant's share past which rock salt is lower than wurtzite, against where it first appears in films: 33% off on 4 values (mark 25%). This missed our marks. It's 49% against 35 to 40% in AlScN, 37% against 58% in ZnMgO, and 19% against 30% in AlCrN."], "members": [{"member": "Y", "r²SCAN+rVV10": 379.6, "r²SCAN": 422.3, "PBEsol": 284.6, "LDA": 277.3, "HSE06": 376.8}, {"member": "La", "r²SCAN+rVV10": 505.9, "r²SCAN": 544.8, "PBEsol": 395.2, "LDA": 395.7, "HSE06": 502.8}, {"member": "Lu", "r²SCAN+rVV10": 355.9, "r²SCAN": 400.1, "PBEsol": 266.8, "LDA": 257.0, "HSE06": 358.5}, {"member": "Gd", "r²SCAN+rVV10": 422.2, "r²SCAN": 465.0, "PBEsol": 322.6, "LDA": 317.1, "HSE06": 421.6}], "agreement": {"margin": 2.0, "all methods": {"on_each_member's_sign": {"agree": 4, "disagree": 0}, "on_each_pair's_order": {"agree": 6, "disagree": 0}}, "r²SCAN against r²SCAN+rVV10": {"on_each_member's_sign": {"agree": 4, "disagree": 0}, "on_each_pair's_order": {"agree": 6, "disagree": 0}, "mean_difference": 42.2, "mean_absolute_difference_as_percent_of_the_mean_size": 10.1, "mean_absolute_difference_in_changes_between_members_as_percent_of_their_mean_size": 3.2}, "PBEsol against r²SCAN+rVV10": {"on_each_member's_sign": {"agree": 4, "disagree": 0}, "on_each_pair's_order": {"agree": 6, "disagree": 0}, "mean_difference": -98.6, "mean_absolute_difference_as_percent_of_the_mean_size": 23.7, "mean_absolute_difference_in_changes_between_members_as_percent_of_their_mean_size": 14.1}, "LDA against r²SCAN+rVV10": {"on_each_member's_sign": {"agree": 4, "disagree": 0}, "on_each_pair's_order": {"agree": 6, "disagree": 0}, "mean_difference": -104.0, "mean_absolute_difference_as_percent_of_the_mean_size": 25.0, "mean_absolute_difference_in_changes_between_members_as_percent_of_their_mean_size": 7.5}, "HSE06 against r²SCAN+rVV10": {"on_each_member's_sign": {"agree": 4, "disagree": 0}, "on_each_pair's_order": {"agree": 6, "disagree": 0}, "mean_difference": -0.975, "mean_absolute_difference_as_percent_of_the_mean_size": 0.5, "mean_absolute_difference_in_changes_between_members_as_percent_of_their_mean_size": 3.9}}}, {"quantity": "the wurtzite phase's gap, in eV", "methods_and_checks": ["DFT, from structures that the learned potential PET-MAD proposed. Each semilocal functional has its own relaxations, and any other method is a single point on those of r²SCAN+rVV10. The gap counts a defect's level. The nearest checks against measurements follow. The HSE06 gap, against AlScN, AlBN, AlYN and ZnMgO films: 12% off on 13 values (mark 10%); the changes are 39% off; 7 of 8 go the right way. This missed our marks."], "members": [{"member": "Y", "r²SCAN+rVV10": 3.88, "r²SCAN": 3.9, "PBEsol": 3.24, "LDA": 3.46, "HSE06": 4.69}, {"member": "La", "r²SCAN+rVV10": 2.9, "r²SCAN": 2.92, "PBEsol": 2.32, "LDA": 2.43, "HSE06": 3.74}, {"member": "Lu", "r²SCAN+rVV10": 4.17, "r²SCAN": 4.18, "PBEsol": 3.51, "LDA": 3.77, "HSE06": 4.98}, {"member": "Gd", "r²SCAN+rVV10": 3.76, "r²SCAN": 3.77, "PBEsol": 3.11, "LDA": 3.33, "HSE06": 4.53}], "agreement": {"margin": 0.03, "all methods": {"on_each_member's_sign": {"agree": 4, "disagree": 0}, "on_each_pair's_order": {"agree": 6, "disagree": 0}}, "r²SCAN against r²SCAN+rVV10": {"on_each_member's_sign": {"agree": 4, "disagree": 0}, "on_each_pair's_order": {"agree": 6, "disagree": 0}, "mean_difference": 0.015, "mean_absolute_difference_as_percent_of_the_mean_size": 0.4, "mean_absolute_difference_in_changes_between_members_as_percent_of_their_mean_size": 1.0}, "PBEsol against r²SCAN+rVV10": {"on_each_member's_sign": {"agree": 4, "disagree": 0}, "on_each_pair's_order": {"agree": 6, "disagree": 0}, "mean_difference": -0.632, "mean_absolute_difference_as_percent_of_the_mean_size": 17.2, "mean_absolute_difference_in_changes_between_members_as_percent_of_their_mean_size": 6.4}, "LDA against r²SCAN+rVV10": {"on_each_member's_sign": {"agree": 4, "disagree": 0}, "on_each_pair's_order": {"agree": 6, "disagree": 0}, "mean_difference": -0.43, "mean_absolute_difference_as_percent_of_the_mean_size": 11.7, "mean_absolute_difference_in_changes_between_members_as_percent_of_their_mean_size": 5.6}, "HSE06 against r²SCAN+rVV10": {"on_each_member's_sign": {"agree": 4, "disagree": 0}, "on_each_pair's_order": {"agree": 6, "disagree": 0}, "mean_difference": 0.808, "mean_absolute_difference_as_percent_of_the_mean_size": 22.0, "mean_absolute_difference_in_changes_between_members_as_percent_of_their_mean_size": 5.3}}}, {"quantity": "the barrier to uniform reversal by the layered hexagonal structure, in meV per formula unit", "methods_and_checks": ["DFT, from structures that the learned potential PET-MAD proposed. Each semilocal functional has its own relaxations, and any other method is a single point on those of r²SCAN+rVV10. A barrier is its top over the starting state, so it leaves out the larger climb from any lower structure on the way. Barriers have no measured values. The nearest checks against measurements follow, for r²SCAN+rVV10. The steepest slope of a uniform reversal's energy against its polarisation, in stress-free cells, against alloy films' coercive fields: 4.0 times as large on 9 values (mark 50%). This missed our marks. In clamped AlScN it's 6 times. Films switch by nuclei and moving walls. That slope's relative changes, against those of coercive fields: the changes are 39% off; 12 of 14 go the right way. This met our marks."], "members": [{"member": "Y", "r²SCAN+rVV10": 246.7, "r²SCAN": 256.2, "PBEsol": 208.3, "LDA": 209.3, "HSE06": 242.9}, {"member": "La", "r²SCAN+rVV10": 302.2, "r²SCAN": 309.9, "PBEsol": 256.4, "LDA": 260.9, "HSE06": 296.4}, {"member": "Lu", "r²SCAN+rVV10": 235.4, "r²SCAN": 245.2, "PBEsol": 200.4, "LDA": 200.2, "HSE06": 234.8}, {"member": "Gd", "r²SCAN+rVV10": 264.4, "r²SCAN": 273.7, "PBEsol": 223.7, "LDA": 225.2, "HSE06": 261.2}], "agreement": {"margin": 2.0, "all methods": {"on_each_member's_sign": {"agree": 4, "disagree": 0}, "on_each_pair's_order": {"agree": 6, "disagree": 0}}, "r²SCAN against r²SCAN+rVV10": {"on_each_member's_sign": {"agree": 4, "disagree": 0}, "on_each_pair's_order": {"agree": 6, "disagree": 0}, "mean_difference": 9.07, "mean_absolute_difference_as_percent_of_the_mean_size": 3.5, "mean_absolute_difference_in_changes_between_members_as_percent_of_their_mean_size": 3.0}, "PBEsol against r²SCAN+rVV10": {"on_each_member's_sign": {"agree": 4, "disagree": 0}, "on_each_pair's_order": {"agree": 6, "disagree": 0}, "mean_difference": -40.0, "mean_absolute_difference_as_percent_of_the_mean_size": 15.2, "mean_absolute_difference_in_changes_between_members_as_percent_of_their_mean_size": 15.9}, "LDA against r²SCAN+rVV10": {"on_each_member's_sign": {"agree": 4, "disagree": 0}, "on_each_pair's_order": {"agree": 6, "disagree": 0}, "mean_difference": -38.3, "mean_absolute_difference_as_percent_of_the_mean_size": 14.6, "mean_absolute_difference_in_changes_between_members_as_percent_of_their_mean_size": 9.2}, "HSE06 against r²SCAN+rVV10": {"on_each_member's_sign": {"agree": 4, "disagree": 0}, "on_each_pair's_order": {"agree": 6, "disagree": 0}, "mean_difference": -3.35, "mean_absolute_difference_as_percent_of_the_mean_size": 1.3, "mean_absolute_difference_in_changes_between_members_as_percent_of_their_mean_size": 7.4}}}, {"quantity": "the barrier on the lowest free path found, in meV per formula unit", "methods_and_checks": ["DFT, from structures that the learned potential PET-MAD proposed. Each semilocal functional has its own relaxations, and any other method is a single point on those of r²SCAN+rVV10. A barrier is its top over the starting state, so it leaves out the larger climb from any lower structure on the way. On a free path the rows of atoms needn't reverse in step, so its barrier depends on the cell's size. The main method is r²SCAN+rVV10. The other methods have only the saddle that is highest in the main one. Barriers have no measured values. The nearest checks against measurements follow, for r²SCAN+rVV10. The steepest slope of a uniform reversal's energy against its polarisation, in stress-free cells, against alloy films' coercive fields: 4.0 times as large on 9 values (mark 50%). This missed our marks. In clamped AlScN it's 6 times. Films switch by nuclei and moving walls. That slope's relative changes, against those of coercive fields: the changes are 39% off; 12 of 14 go the right way. This met our marks."], "members": [{"member": "Y", "r²SCAN+rVV10": 78.1, "r²SCAN": 74.3, "PBEsol": 76.8, "LDA": 80.1, "HSE06": 74.4}, {"member": "La", "r²SCAN+rVV10": 68.1, "r²SCAN": 64.1, "PBEsol": 65.9, "LDA": 69.5, "HSE06": 63.2}, {"member": "Lu", "r²SCAN+rVV10": 86.6, "r²SCAN": 82.6, "PBEsol": 84.6, "LDA": 88.6, "HSE06": 80.7}, {"member": "Gd", "r²SCAN+rVV10": 78.1, "r²SCAN": 74.1, "PBEsol": 76.7, "LDA": 80.2, "HSE06": 73.6}], "agreement": {"margin": 2.0, "all methods": {"on_each_member's_sign": {"agree": 4, "disagree": 0}, "on_each_pair's_order": {"agree": 5, "disagree": 0, "too_close_to_tell": 1}}, "r²SCAN against r²SCAN+rVV10": {"on_each_member's_sign": {"agree": 4, "disagree": 0}, "on_each_pair's_order": {"agree": 5, "disagree": 0, "too_close_to_tell": 1}, "mean_difference": -3.95, "mean_absolute_difference_as_percent_of_the_mean_size": 5.1, "mean_absolute_difference_in_changes_between_members_as_percent_of_their_mean_size": 1.1}, "PBEsol against r²SCAN+rVV10": {"on_each_member's_sign": {"agree": 4, "disagree": 0}, "on_each_pair's_order": {"agree": 5, "disagree": 0, "too_close_to_tell": 1}, "mean_difference": -1.72, "mean_absolute_difference_as_percent_of_the_mean_size": 2.2, "mean_absolute_difference_in_changes_between_members_as_percent_of_their_mean_size": 5.9}, "LDA against r²SCAN+rVV10": {"on_each_member's_sign": {"agree": 4, "disagree": 0}, "on_each_pair's_order": {"agree": 5, "disagree": 0, "too_close_to_tell": 1}, "mean_difference": 1.88, "mean_absolute_difference_as_percent_of_the_mean_size": 2.4, "mean_absolute_difference_in_changes_between_members_as_percent_of_their_mean_size": 3.8}, "HSE06 against r²SCAN+rVV10": {"on_each_member's_sign": {"agree": 4, "disagree": 0}, "on_each_pair's_order": {"agree": 5, "disagree": 0, "too_close_to_tell": 1}, "mean_difference": -4.75, "mean_absolute_difference_as_percent_of_the_mean_size": 6.1, "mean_absolute_difference_in_changes_between_members_as_percent_of_their_mean_size": 12.6}}}, {"quantity": "the polarisation that reverses by the layered hexagonal structure, in μC/cm²", "methods_and_checks": ["DFT, from structures that the learned potential PET-MAD proposed. Each semilocal functional has its own relaxations, and any other method is a single point on those of r²SCAN+rVV10. The nearest checks against measurements follow, for r²SCAN+rVV10. The polarisation, against the remanent one of AlScN, AlBN, AlYN, AlGdN, GaScN and ZnMgO films: 7% off on 15 values (mark 10%); the changes are 37% off; 6 of 6 go the right way. This met our marks."], "members": [{"member": "Y", "r²SCAN+rVV10": 128.2, "r²SCAN": 128.0, "PBEsol": 127.2, "LDA": 129.2}, {"member": "La", "r²SCAN+rVV10": 127.8, "r²SCAN": 127.5, "PBEsol": 126.8, "LDA": 128.8}, {"member": "Lu", "r²SCAN+rVV10": 129.3, "r²SCAN": 129.0, "PBEsol": 128.3, "LDA": 130.4}, {"member": "Gd", "r²SCAN+rVV10": 128.4, "r²SCAN": 128.1, "PBEsol": 127.4, "LDA": 129.5}], "agreement": {"margin": 0.3, "all methods": {"on_each_member's_sign": {"agree": 4, "disagree": 0}, "on_each_pair's_order": {"agree": 5, "disagree": 0, "too_close_to_tell": 1}}, "r²SCAN against r²SCAN+rVV10": {"on_each_member's_sign": {"agree": 4, "disagree": 0}, "on_each_pair's_order": {"agree": 5, "disagree": 0, "too_close_to_tell": 1}, "mean_difference": -0.275, "mean_absolute_difference_as_percent_of_the_mean_size": 0.2, "mean_absolute_difference_in_changes_between_members_as_percent_of_their_mean_size": 6.4}, "PBEsol against r²SCAN+rVV10": {"on_each_member's_sign": {"agree": 4, "disagree": 0}, "on_each_pair's_order": {"agree": 5, "disagree": 0, "too_close_to_tell": 1}, "mean_difference": -1.0, "mean_absolute_difference_as_percent_of_the_mean_size": 0.8, "mean_absolute_difference_in_changes_between_members_as_percent_of_their_mean_size": 0.0}, "LDA against r²SCAN+rVV10": {"on_each_member's_sign": {"agree": 4, "disagree": 0}, "on_each_pair's_order": {"agree": 5, "disagree": 0, "too_close_to_tell": 1}, "mean_difference": 1.05, "mean_absolute_difference_as_percent_of_the_mean_size": 0.8, "mean_absolute_difference_in_changes_between_members_as_percent_of_their_mean_size": 8.5}}}]}